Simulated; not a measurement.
{"formula": "Rb2(AsF6)F2", "space_group": "C2/m", "property": "electric field gradients and quadrupole couplings", "method": {"name": "r²SCAN", "program": "dft", "known_error": "In our tests on 74 crystals, none a known magnet or with a U, 83 quadrupole couplings lay typically 10% from the measured ones, but small ones can be far off, and in four salts with nearly degenerate d orbitals Fe's Mössbauer splittings were mostly 1.6 to 3 times too large."}, "notes": ["The gradients are for atoms at rest. Vzz is the tensor's principal value of largest size. A coupling is the size of eQVzz/h, for the isotope's tabulated quadrupole moment Q (Stone, IAEA, INDC(NDS)-0833, 2021). A site's number counts its element's sites in the structure's order.", "The gradients are those of the magnetic state, whose order, uneven filling of the orbitals or slight distortion can give a site a gradient or an asymmetry that the structure's symmetry forbids. Where it makes a site's atoms differ, the largest is given. An NQR line leaves out the hyperfine field of that order, which would split it.", "The remaining notes are on the crystal's structure and ground state.", "Where the moments lie on non-metals, the gap in r²SCAN can be far narrower than a hybrid functional's.", "r²SCAN can choose the wrong magnetic order, or give one to a crystal that really has none."], "caution": "The crystal's structure or ground state is in some doubt; see the notes after the results.", "values": {"sites": {"Rb": {"Vzz_1e21_V_per_m2": -4.79, "asymmetry": 0.65, "isotope": "87Rb", "quadrupole_coupling_size_MHz": 15.5, "highest_NQR_line_MHz": 8.26}, "As": {"Vzz_1e21_V_per_m2": -2.26, "asymmetry": 0.15, "Vzz_axis": "towards a neighbouring F", "isotope": "75As", "quadrupole_coupling_size_MHz": 17.0, "highest_NQR_line_MHz": 8.52}, "F1": {"Vzz_1e21_V_per_m2": 20.3, "asymmetry": 0.01}, "F2": {"Vzz_1e21_V_per_m2": 25.8, "asymmetry": 0.06}, "F3": {"Vzz_1e21_V_per_m2": 19.4, "asymmetry": 0.07}}}, "structure": {"cell": {"a": 11.255, "b": 8.091, "c": 5.067, "beta": 113.43}, "sites": [["Rb", "4i", 0.3248, 0, 0.7049], ["As", "2a", 0, 0, 0], ["F", "4i", 0.0937, 0, 0.8002], ["F", "4i", 0.4315, 0, 0.3036], ["F", "8j", 0.1001, 0.1521, 0.2235]], "relaxed_in": "r²SCAN", "starting_structure": "a calculated one from the Alexandria database"}, "ground_state": {"method": "r²SCAN", "program": "dft", "energy_above_hull_meV_per_atom": 44, "magnetic_order": "ferromagnetic", "kind_of_order_is_decided_in_this_method": false}, "notes_on_the_results": {"notes": ["By Löwdin's projections, As's p orbital along the axis of Vzz holds 0.56 electrons, and the two across it 0.56 each on average. These counts move charge from anions to cations, so they compare only between sites with like neighbours, and to about 0.03 electron. In our tests an imbalance of under 0.2 electron followed the gradient poorly.", "The remaining notes are on the crystal's structure and ground state.", "The magnetic order is undecided, since the lowest states are too close to rank with confidence."]}, "run_times": {"this_property": ["r²SCAN single point with electric field gradients (11 atoms, 256 k-points, spin-polarised): 16 s on 16 vCPUs (Intel Xeon).", "r²SCAN single point (11 atoms, 256 k-points, spin-polarised): 31 s on 16 vCPUs (Intel Xeon).", "Together these used 13 vCPU-minutes."]}}